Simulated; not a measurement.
{"series": "Guests making the same hops into vacancies of amorphous Cu₅₀Ta₅₀, in which only the guest changes", "guest": "Ge", "host": "amorphous Cu₅₀Ta₅₀", "what": "One Ge atom on a site of Cu or Ta, hopping into a vacancy of that site's element beside it. A real glass needn't diffuse by vacancies, which can close up, above all when it's warm.", "method": "Plane-wave PAW DFT in our DFT code, in neutral cells at the host's own lattice, with a Gaussian smearing of 0.1 eV and no vibrational terms. r²SCAN relaxed the atoms to about 0.025 eV/Å, and ran climbing-image elastic bands to 0.06, at the one k-point (¼, ¼, ¼) and without the program's default test that a top has only one unstable direction. Its energies are single points with a search for lower electronic states, on a shifted 2×2×2 mesh, with a smooth cutoff centred on 510 eV, and are extrapolated to no smearing. PBEsol and RPBE have the same structures, scaled to the host's volume in that functional, with no relaxation or search of their own, so a very low barrier can come out negative. They start from r²SCAN's state, or for a foreign guest from V to Ni afresh, with a moment on it.", "search": "The learned potential PET-MAD-S 1.6 tried 24 random vacancies, each with up to three of its nearest like atoms. 12 stayed open at both ends of a hop with a barrier, and each took its easiest such hop. r²SCAN ran 10 of them for the host's own atom, and these are among those that it confirmed. So they aren't a fair sample of all its sites, and probably favour that atom over a guest. A guest starts from that atom's band. The potential also relaxed three bowed paths for it, and r²SCAN ran the lowest that went another way, if that was about as low. Other neighbours' hops, and the vacancy's way back round the guest, weren't tried.", "definitions": "The substitution energy is that of exchanging a host atom for the guest, with both elements as reservoirs. It and the binding count from any lower state to which the host relaxed once its atom was put back (host_settled_by_eV). A vacancy's formation energy is against its own element too. The binding is positive where the guest makes the vacancy cheaper to form. The barrier is the path's top over its start. The activation over the host's own atom is the guest's barrier, less that atom's on the same hop and less the binding. An element's reference is its crystal, relaxed in each functional: diamond-type Ge; face-centred cubic Cu; body-centred cubic Ta. A rate is (kT/h) exp(−barrier/kT), with that prefactor assumed, for a guest that is already at the start. It ignores the hop back, and so is no rate of diffusion. Neighbours lie within 0.45 Å of the sum of the two covalent radii. Charges and volumes are Bader's, and are null where the program warned of unstable basins at or beside the guest, and for Be, whose charges proved erratic. Moments are Hirshfeld's, and in a host that is otherwise no magnet a small one on the cell alone may be an artefact. atoms_near lists those within 3.6 Å of the guest, by their x, y and z from it in Å. band is at the one k-point, and gives each image's distance of the guest from its start in Å, and its energy in eV. Of the other bands, an unfinished one was usually stopped as too high, so its top is no saddle, and one to no well ends under 0.05 eV below its top. band's_warnings are the program's own codes. estimated_change_at_a_relaxed_volume_eV comes from the pressures and the bulk modulus, and isn't included in any value.", "lab_check": "This missed its check. In 14 cases in glasses of metals alone, changes between guests in the main method's mean activation over the host's own atom were set against those in measured activation energies of diffusion (Hahn et al., 1987; Dörner and Mehrer, 1991; Sharma et al., 1994; Faupel et al., 2003). They were off by a mean of 0.28 eV, or 99% of their measured size, and 3 of the 6 over 0.3 eV had the right sign. No barrier, binding, substitution energy or vacancy's energy was checked by itself.", "known_errors": "Sites differ, and one guest's barriers in one host scatter by a median 60% of their mean. A missed path leaves a barrier too high. Twice as many bowed paths from another seed moved 48 barriers by a mean of 0.000 eV (0.0% of their mean size). Going from the one k-point to the mesh moved 1309 barriers of voids and vacancies by a mean of 0.05 eV (5% of their mean size), and a 3×3×3 mesh then moved 16 voids' barriers by a mean of 0.02 eV (1% of their mean size). VASP's r²SCAN, on the same structures, differed from 23 barriers by a mean of 0.005 eV (0.5% of their mean size). The test of a top's order left 13 voids' barriers unchanged, 12 of them in metallic glasses. Three more, in trial cells of nitrides, gave no comparison, as the repeat found a lower start. No larger cell was tried.", "the_host": {"cells": "3 periodic cells with no surface, chosen from four or five for a low energy and no strong Bragg peak, though so small a cell can be partly ordered or demixed. Learned potentials quenched them from the melt (NEP89, under 1 GPa, at about 2 K/ps; PET-MAD-S 1.6 at about 50 K/ps). The learned PET-MAD-S 1.6 annealed each briefly and kept whichever of 550 or more local disturbances, swaps of unlike atoms among them, lowered it, and r²SCAN relaxed it to about zero stress. Such a glass can still settle further, and a deposited film can be more porous, less pure or crystalline.", "atoms_in_a_cell": {"Cu": 50, "Ta": 50}, "in_r²SCAN_without_spin": {"density_g_cm3": 13.54, "one_cell's_rough_bulk_modulus_GPa": 190, "states_at_the_Fermi_level_per_eV_and_atom": 0.66}}, "over_the_hops": {"on_Cu_sites": {"substitution_energy_eV": {"count": 2, "mean": {"r²SCAN": -0.67, "PBEsol": -0.74, "RPBE": -0.59}, "r²SCAN's_range": [-0.78, -0.56], "r²SCAN's_standard_error": 0.11, "methods'_agreement_beyond_0.05_eV": {"on_each_member's_sign": {"agree": 2, "disagree": 0}, "on_each_pair's_order": {"agree": 1, "disagree": 0}}}, "binding_to_the_vacancy_eV": {"count": 1, "mean": {"r²SCAN": 0.17, "PBEsol": 0.15, "RPBE": 0.12}, "methods'_agreement_beyond_0.05_eV": {"on_each_member's_sign": {"agree": 1, "disagree": 0}}}, "barrier_eV": {"count": 1, "mean": {"r²SCAN": 1.57, "PBEsol": 1.45, "RPBE": 1.35}, "methods'_agreement_beyond_0.05_eV": {"on_each_member's_sign": {"agree": 1, "disagree": 0}}}, "activation_over_the_host's_own_atom_eV": {"count": 1, "mean": {"r²SCAN": 0.26, "PBEsol": 0.2, "RPBE": 0.26}, "methods'_agreement_beyond_0.05_eV": {"on_each_member's_sign": {"agree": 1, "disagree": 0}}}}, "on_Ta_sites": {"substitution_energy_eV": {"count": 2, "mean": {"r²SCAN": -0.26, "PBEsol": -0.4, "RPBE": -0.23}, "r²SCAN's_range": [-0.74, 0.21], "r²SCAN's_standard_error": 0.47, "methods'_agreement_beyond_0.05_eV": {"on_each_member's_sign": {"agree": 1, "disagree": 0, "too_close_to_tell": 1}, "on_each_pair's_order": {"agree": 1, "disagree": 0}}}, "binding_to_the_vacancy_eV": {"count": 1, "mean": {"r²SCAN": -0.16, "PBEsol": -0.18, "RPBE": -0.15}, "methods'_agreement_beyond_0.05_eV": {"on_each_member's_sign": {"agree": 1, "disagree": 0}}}, "barrier_eV": {"count": 1, "mean": {"r²SCAN": 0.36, "PBEsol": 0.27, "RPBE": 0.27}, "methods'_agreement_beyond_0.05_eV": {"on_each_member's_sign": {"agree": 1, "disagree": 0}}}, "activation_over_the_host's_own_atom_eV": {"count": 1, "mean": {"r²SCAN": -0.1, "PBEsol": -0.12, "RPBE": -0.19}, "methods'_agreement_beyond_0.05_eV": {"on_each_member's_sign": {"agree": 1, "disagree": 0}}}}}, "hops": [{"hop": 1, "cell": 1, "between_sites_of": "Cu", "no_barrier": "The guest hardly rests at its start, as its path rises by under 0.05 eV, on the band or in the single points.", "no_binding": "The pair falls from its start with hardly any barrier, so that is no resting place.", "substitution_energy_eV": {"r²SCAN": -0.56, "PBEsol": -0.64, "RPBE": -0.46}, "barrier_of_the_host's_own_atom_eV": {"r²SCAN": 0.41, "PBEsol": 0.36, "RPBE": 0.22}, "vacancy's_formation_energy_with_no_guest_eV": {"r²SCAN": 1.81, "PBEsol": 1.83, "RPBE": 1.63}, "in_r²SCAN": {"with_no_vacancy": {"distance_from_the_site_Å": 0.2, "neighbours": {"Cu": {"count": 4, "shortest_Å": 2.4, "mean_Å": 2.51}, "Ta": {"count": 8, "shortest_Å": 2.7, "mean_Å": 2.96}}, "charge_e": null, "moment_μB": 0.0}, "at_the_start": {"neighbours": {"Cu": {"count": 3, "shortest_Å": 2.48, "mean_Å": 2.61}, "Ta": {"count": 7, "shortest_Å": 2.68, "mean_Å": 2.82}}, "charge_e": -0.89, "volume_Å³": 18.5, "moment_μB": 0.0, "atoms_near": "Cu -1.30 1.09 -1.81; Cu -1.34 2.29 0.24; Ta 1.58 -1.86 -1.12; Cu 0.86 0.47 -2.50; Ta -0.88 0.81 2.48; Ta -2.72 -0.12 0.63; Ta 2.32 0.72 1.39; Ta -1.39 -1.75 -1.77; Ta 0.98 -1.75 2.04; Ta 1.13 2.66 -0.89; Cu 0.68 2.73 1.65; Ta 3.23 0.49 -1.11"}}}, {"hop": 2, "cell": 1, "between_sites_of": "Ta", "barrier_eV": {"r²SCAN": 0.36, "PBEsol": 0.27, "RPBE": 0.27}, "end_over_start_eV": {"r²SCAN": -0.03, "PBEsol": -0.03, "RPBE": -0.01}, "substitution_energy_eV": {"r²SCAN": 0.21, "PBEsol": 0.04, "RPBE": 0.18}, "binding_to_the_vacancy_eV": {"r²SCAN": -0.16, "PBEsol": -0.18, "RPBE": -0.15}, "activation_over_the_host's_own_atom_eV": {"r²SCAN": -0.1, "PBEsol": -0.12, "RPBE": -0.19}, "barrier_of_the_host's_own_atom_eV": {"r²SCAN": 0.62, "PBEsol": 0.58, "RPBE": 0.61}, "vacancy's_formation_energy_with_no_guest_eV": {"r²SCAN": 2.24, "PBEsol": 2.27, "RPBE": 2.0}, "log10_of_the_hop's_rate_per_s": {"100 °C": {"r²SCAN": 8.0, "PBEsol": 9.2, "RPBE": 9.2, "spread": 1.2}, "400 °C": {"r²SCAN": 10.4, "PBEsol": 11.1, "RPBE": 11.1, "spread": 0.7}}, "in_r²SCAN": {"with_no_vacancy": {"distance_from_the_site_Å": 0.2, "neighbours": {"Cu": {"count": 4, "shortest_Å": 2.56, "mean_Å": 2.73}, "Ta": {"count": 8, "shortest_Å": 2.57, "mean_Å": 2.94}}, "charge_e": -0.71, "volume_Å³": 17.8, "moment_μB": 0.0}, "at_the_start": {"neighbours": {"Cu": {"count": 4, "shortest_Å": 2.62, "mean_Å": 2.67}, "Ta": {"count": 7, "shortest_Å": 2.82, "mean_Å": 3.0}}, "charge_e": -0.5, "volume_Å³": 19.7, "moment_μB": 0.0, "atoms_near": "Cu -0.81 -0.78 2.36; Cu 1.07 -2.00 1.32; Cu 0.19 1.54 -2.23; Cu 0.07 -0.79 -2.60; Ta 1.63 2.30 0.14; Ta -2.76 0.47 0.72; Ta -2.27 0.31 -1.83; Ta -1.16 2.76 -0.17; Ta -0.53 1.93 2.28; Ta 1.70 0.25 2.65; Ta 2.03 -2.15 -1.11"}, "at_the_top": {"neighbours": {"Cu": {"count": 3, "shortest_Å": 2.45, "mean_Å": 2.54}, "Ta": {"count": 4, "shortest_Å": 2.79, "mean_Å": 2.93}}, "charge_e": -0.27, "volume_Å³": 19.6, "moment_μB": 0.0, "atoms_near": "Cu 0.52 0.14 -2.39; Cu 1.55 -1.11 1.66; Cu -0.33 0.15 2.61; Ta -1.86 1.33 -1.59; Ta -2.24 1.39 1.00; Ta 2.47 -1.20 -0.78; Cu 0.64 2.44 -1.95; Ta 0.38 -3.25 0.22; Cu -0.51 -2.30 2.50; Ta -3.38 -0.98 -0.67; Cu -1.71 -2.87 -1.30; Cu -2.57 -0.84 2.36"}, "moving_most_across_the_top": "the guest", "at_the_end": {"neighbours": {"Cu": {"count": 3, "shortest_Å": 2.47, "mean_Å": 2.65}, "Ta": {"count": 7, "shortest_Å": 2.75, "mean_Å": 2.98}}, "charge_e": -0.48, "volume_Å³": 19.3, "moment_μB": 0.0}, "jump_Å": 2.11, "neighbours_left_behind": 6, "other_atoms_that_moved_over_1_Å": [], "band": [[0.0, 0.0], [0.3, 0.06], [0.6, 0.24], [1.1, 0.34], [1.4, 0.23], [1.8, -0.01], [2.1, -0.09]], "moved_with_spin": false, "rise_in_the_cell's_pressure_from_start_to_top_GPa": 0.0, "estimated_change_at_a_relaxed_volume_eV": {"barrier": 0.0}}}, {"hop": 3, "cell": 2, "between_sites_of": "Ta", "no_barrier": "Beside this guest, a host atom (Cu) moved into the vacancy, so the guest doesn't make this hop.", "no_binding": "The vacancy didn't stay open beside this guest.", "substitution_energy_eV": {"r²SCAN": -0.74, "PBEsol": -0.84, "RPBE": -0.65}, "barrier_of_the_host's_own_atom_eV": {"r²SCAN": 0.22, "PBEsol": 0.18, "RPBE": 0.2}, "vacancy's_formation_energy_with_no_guest_eV": {"r²SCAN": 2.41, "PBEsol": 2.34, "RPBE": 2.19}, "in_r²SCAN": {"with_no_vacancy": {"distance_from_the_site_Å": 0.4, "neighbours": {"Cu": {"count": 4, "shortest_Å": 2.42, "mean_Å": 2.58}, "Ta": {"count": 6, "shortest_Å": 2.69, "mean_Å": 2.78}}, "charge_e": -0.74, "volume_Å³": 17.1, "moment_μB": 0.0}, "at_the_start": {"neighbours": {"Cu": {"count": 5, "shortest_Å": 2.46, "mean_Å": 2.56}, "Ta": {"count": 5, "shortest_Å": 2.75, "mean_Å": 2.8}}, "charge_e": -0.6, "volume_Å³": 17.1, "moment_μB": 0.0, "atoms_near": "Cu 2.05 0.76 -1.12; Cu 0.34 -1.31 2.09; Cu 0.25 1.12 2.23; Cu -1.99 1.65 -0.06; Cu -2.02 -0.13 1.83; Ta 0.40 -1.38 -2.35; Ta -0.12 1.47 -2.34; Ta -0.72 -2.68 0.00; Ta -2.29 -0.55 -1.56; Ta 0.47 2.86 0.15; Cu 2.54 1.51 1.24; Cu 2.78 -1.06 1.42"}}}, {"hop": 4, "cell": 3, "between_sites_of": "Cu", "end_over_start_eV": {"r²SCAN": 0.49, "PBEsol": 0.47, "RPBE": 0.37}, "substitution_energy_eV": {"r²SCAN": -0.78, "PBEsol": -0.83, "RPBE": -0.71}, "binding_to_the_vacancy_eV": {"r²SCAN": 0.17, "PBEsol": 0.15, "RPBE": 0.12}, "activation_over_the_host's_own_atom_eV": {"r²SCAN": 0.26, "PBEsol": 0.2, "RPBE": 0.26}, "barrier_of_the_host's_own_atom_eV": {"r²SCAN": 1.14, "PBEsol": 1.1, "RPBE": 0.97}, "vacancy's_formation_energy_with_no_guest_eV": {"r²SCAN": 0.45, "PBEsol": 0.48, "RPBE": 0.47}, "log10_of_the_hop's_rate_per_s": {"100 °C": {"r²SCAN": -8.4, "PBEsol": -6.6, "RPBE": -5.3, "spread": 3.1}, "400 °C": {"r²SCAN": 1.4, "PBEsol": 2.3, "RPBE": 3.1, "spread": 1.7}}, "in_r²SCAN": {"with_no_vacancy": {"distance_from_the_site_Å": 0.2, "neighbours": {"Cu": {"count": 5, "shortest_Å": 2.37, "mean_Å": 2.6}, "Ta": {"count": 5, "shortest_Å": 2.59, "mean_Å": 2.66}}, "charge_e": -0.8, "volume_Å³": 16.1, "moment_μB": 0.0}, "at_the_start": {"neighbours": {"Cu": {"count": 5, "shortest_Å": 2.36, "mean_Å": 2.59}, "Ta": {"count": 6, "shortest_Å": 2.59, "mean_Å": 2.77}}, "charge_e": -0.86, "volume_Å³": 16.4, "moment_μB": 0.0}, "at_the_top": {"neighbours": {"Cu": {"count": 3, "shortest_Å": 2.29, "mean_Å": 2.36}, "Ta": {"count": 5, "shortest_Å": 2.53, "mean_Å": 2.85}}, "charge_e": -0.55, "volume_Å³": 17.5, "moment_μB": 0.0, "atoms_near": "Cu -1.39 -1.08 1.46; Cu -1.69 -1.05 -1.17; Cu -0.64 1.95 -1.41; Ta 1.71 0.87 -1.65; Ta 1.58 0.03 2.05; Ta -1.15 1.38 2.33; Ta -2.73 1.20 -0.08; Cu -0.32 -0.26 -3.05; Ta 3.03 -1.06 -0.19; Ta 0.49 -3.14 1.13; Cu 1.29 3.30 -0.30"}, "moving_most_across_the_top": "the guest", "at_the_end": {"neighbours": {"Cu": {"count": 2, "shortest_Å": 2.35, "mean_Å": 2.38}, "Ta": {"count": 6, "shortest_Å": 2.56, "mean_Å": 2.7}}, "charge_e": -0.96, "volume_Å³": 18.0, "moment_μB": 0.0}, "jump_Å": 2.86, "neighbours_left_behind": 7, "other_atoms_that_moved_over_1_Å": [], "band": [[0.0, 0.0], [0.1, 0.12], [0.5, 0.71], [0.9, 1.27], [1.4, 1.63], [2.1, 1.22], [2.6, 0.75], [2.9, 0.62]], "moved_with_spin": false, "rise_in_the_cell's_pressure_from_start_to_top_GPa": 0.4, "estimated_change_at_a_relaxed_volume_eV": {"barrier": 0.01}}}], "run_times": ["r²SCAN relaxations and elastic bands in our DFT code, for a hop into a vacancy, 3 runs (99 atoms): 32 to 36 s each on one H200.", "searches for lower electronic states, and single points in r²SCAN, PBEsol and RPBE, in our DFT code, 6 runs (99 to 100 atoms): 49 to 163 s each on one H200.", "a search for paths on the learned potential PET-MAD-S 1.6, 4 runs (99 atoms): 524 to 786 s each on 4 vCPUs (AMD EPYC).", "r²SCAN relaxations and elastic bands in our DFT code, for a hop into a vacancy, 5 runs (99 atoms): 28 to 57 s each on one H100.", "searches for lower electronic states, and single points in r²SCAN, PBEsol and RPBE, in our DFT code, 9 runs (99 to 100 atoms): 53 to 167 s each on one H100.", "r²SCAN relaxations in our DFT code, of a guest on the host's site, 4 runs (100 atoms): 201 to 834 s each on 8 vCPUs (AMD EPYC, Intel Xeon).", "r²SCAN relaxation of an element's crystal in our DFT code, 3 runs (1 to 2 atoms): 7 to 11 s each on 8 vCPUs (AMD EPYC).", "PBEsol relaxation of an element's crystal in our DFT code, 3 runs (1 to 2 atoms): 6 to 8 s each on 8 vCPUs (AMD EPYC).", "RPBE relaxation of an element's crystal in our DFT code, 3 runs (1 to 2 atoms): 7 to 9 s each on 8 vCPUs (AMD EPYC)."]}